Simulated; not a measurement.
{"formula": "CaV4O8", "space_group": "Cm", "property": "surface energy and work function", "of": {"face": "(0 0 1)", "terminations": ["O, with O at 0.09 Å and V at 0.81 Å beneath it as cut", "O, with V at 0.88 Å, O at 1.76 Å, O at 2.32 Å and Ca at 2.64 Å beneath it as cut"]}, "method": {"name": "r²SCAN on a slab", "program": "dft", "known_error": "In our r²SCAN tests on four faces of Fe and Ni, work functions were 0.25 to 1.0 eV too low, and Fe's mean surface energy matched measurement; other magnets' are untested."}, "notes": ["The slab was started in the crystal's magnetic order, and no other was tried at the face.", "The surface stress is rough: in our test on one face of a metal, it went from 0.8 to 1.9 N/m with the mesh and the thickness.", "The moments are sizes, for each element's outermost atoms, however deep those lie. Each is within a sphere whose radius is about 0.4 of its atom's shortest bond, so a change in that bond at the face changes the value by that alone.", "The cut breaks 10.2 V–O (1.78 to 1.94 Å) bonds per nm², for the two new faces together.", "The slab's two sides differ, so its energy and stress are their means, and any pair of numbers is in the order of the terminations.", "The slab's atoms weren't shaken in DFT, so any distortion that orders the orbitals at the face may have been missed. In our tests with a U on six faces whose ions have a choice of orbitals, shaking lowered two surface energies, by 12 and 23%.", "The slab is bare and stoichiometric. A learned potential (PET-OMat) chose its cut and starting positions, from which r²SCAN relaxed it, with its middle held. A reconstruction may have been missed, and no other thickness was tried.", "The remaining notes are on the crystal's structure and ground state.", "Without a U, r²SCAN can turn an insulating oxide or halide with moments into a metal.", "r²SCAN can give a metal moments that are too large, or that the real one lacks, and can choose the wrong order."], "caution": "Some of these results are doubtful; see the notes after them.", "values": {"mean_surface_energy_J_per_m2": 1.08, "work_function_eV": [5.11, 4.68], "mean_tensile_surface_stress_averaged_over_directions_N_per_m": 1.9, "outer_atoms_move_out_from_slab_middle_A": [{"O": -0.03}, {"O": 0.1}], "moment_within_spheres_of_topmost_atoms_μB": [{"V": 1.27}, {"V": 1.13}], "their_moment_within_spheres_in_the_crystal_μB": [{"V": 0.9}, {"V": 1.45}]}, "structure": {"cell": {"a": 12.927, "b": 3.037, "c": 9.463, "beta": 131.8}, "sites": [["Ca", "2a", 0, 0, 0], ["V", "2a", 0.105, 0, 0.7518], ["V", "2a", 0.2918, 0, 0.4044], ["V", "2a", 0.604, 0, 0.4292], ["V", "2a", 0.7874, 0, 0.0745], ["O", "2a", 0.2399, 0, 0.5442], ["O", "2a", 0.3128, 0, 0.9546], ["O", "2a", 0.2695, 0, 0.1913], ["O", "2a", 0.6149, 0, 0.6265], ["O", "2a", 0.5813, 0, 0.8765], ["O", "2a", 0.6385, 0, 0.2539], ["O", "2a", 0.908, 0, 0.531], ["O", "2a", 0.9825, 0, 0.2862]], "relaxed_in": "r²SCAN", "starting_structure": "a calculated one from the Materials Project", "slab": {"atoms": 26, "thickness_A": 14.1, "surface_cell": {"a": 3.04, "b": 6.64, "gamma": 103.2}}}, "ground_state": {"method": "r²SCAN", "program": "dft", "energy_above_hull_meV_per_atom": 83, "magnetic_order": "ferromagnetic", "kind_of_order_is_decided_in_this_method": false}, "notes_on_the_results": {"notes": ["In r²SCAN+U (U = 1 eV on V) the crystal has a gap of 0.37 eV. Here it's relaxed and cut without the U, which our slabs keep only for closed shells, or for magnets with a clear gap. The slab's d or f electrons may still have settled in other orbitals than the crystal's, which isn't checked directly.", "Another cut of this face gives 1.15 J/m², as the mean of its two sides.", "The remaining notes are on the crystal's structure and ground state.", "The crystal's relaxation moved far from the starting structure.", "The magnetic order is undecided, since the lowest states are too close to rank with confidence."]}, "run_times": {"this_property": ["The learned potential PET-OMat, first guess at the structure, which DFT may not use (13 atoms): 12 s on 4 vCPUs (AMD EPYC).", "The learned potential PET-OMat, screening and relaxations of candidate slabs, 3 runs (at most 96 atoms): from 2.3 min (1 face) to 6.3 min (13 faces) on 16 vCPUs (AMD EPYC), summing to 12 min.", "r²SCAN relaxation in a fixed cell, 4 runs (spin-polarised, cell with vacuum): from 2.4 min (26 atoms, 72 k-points, 7 steps) to 16 min (78 atoms, 24 k-points, 10 steps) on 16 vCPUs, summing to 32 min.", "r²SCAN single point, 8 runs (spin-polarised): from 1.8 min (13 atoms, 1,548 k-points) to 12 min (78 atoms, 54 k-points, cell with vacuum) on 16 vCPUs, summing to 39 min.", "Together these used 22 vCPU-hours.", "These runs were for 4 cuts of its faces together."]}}